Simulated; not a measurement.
{"formula": "Li2PaRuO6", "space_group": "R-3", "property": "magnetic ground state among collinear orders", "method": {"name": "r²SCAN", "program": "dft", "known_error": "On insulators without a U in our tests, it told rightly whether a magnet has a net moment or is an antiferromagnet in 124 of 135, missed measured ordered moments by 0.4 μB on average, and gave an order to 9 of 22 that really have none. Its competing phases and elements may have used any of our builds. Put on one zero, their energies agreed within 0.13 meV per atom in nine of ten, but about one magnetic run in fifty ended in another state."}, "notes": ["The moments are spins alone, and a site's is that within a sphere whose radius is about 0.4 of its atom's shortest bond. That holds only a third to three quarters of a 4d or 5d ion's spin.", "The values with spin–orbit coupling rest on a further run, with no atom moved and the spins started along c. All the others leave it out.", "Few compounds of Pa have been made, so a missing competing phase is likelier than usual.", "The magnetic orders were compared without spin–orbit coupling, which is strong on Ru, and can change which is lowest."], "caution": "Some of these results are doubtful; see the notes after them.", "structure": {"cell": {"a": 5.133, "c": 15.035}, "sites": [["Li", "6c", 0, 0, 0.2029], ["Pa", "3a", 0, 0, 0], ["Ru", "3b", 0, 0, 0.5], ["O", "18f", 0.0089, 0.3696, 0.2406]], "relaxed_in": "r²SCAN", "starting_structure": "a calculated one from the Alexandria database"}, "values": {"magnetic_order": "antiferromagnetic", "kind_of_order_is_decided_in_this_method": true, "net_moment_μB_per_formula_unit": 0.0, "site_moments_μB": {"Ru": [1.57, -1.57], "O": [0.1, -0.1]}, "with_spin_orbit": {"sizes_of_spin_moments_μB": {"Ru": 1.57}}, "without_it_on_the_same_k_points": {"sizes_of_spin_moments_μB": {"Ru": 1.58}}, "list_of_orders": [{"order": "the ground state's order (spins opposed in 2/3 of the Ru–Ru pairs at 5.13 Å and 2/3 at 5.82 Å)", "energy_meV_per_magnetic_atom": -31}, {"order": "spins opposed in 2/3 of the Ru–Ru pairs at 5.13 Å and 1/3 at 5.82 Å", "energy_meV_per_magnetic_atom": -28}, {"order": "spins opposed in none of the Ru–Ru pairs at 5.13 Å and all at 5.82 Å", "energy_meV_per_magnetic_atom": -9.9}, {"order": "parallel spins", "energy_meV_per_magnetic_atom": 0}]}, "ground_state": {"method": "r²SCAN", "program": "dft", "energy_above_hull_meV_per_atom": 47}, "notes_on_the_results": {"notes": ["By their coarse meshes of k-points, the list's energies can be several meV off.", "Spins are opposed in 2/3 of the Ru–Ru pairs at 5.13 Å and in 2/3 at 5.82 Å. The spins form alternating (012) layers, 3.8 Å apart.", "This is the lowest state found from five collinear starts. The list's distances and energies, per Ru, are from rougher runs with fewer k-points, on the structure relaxed from parallel spins. With the full k-points, and relaxed only where that promised a gain, this state lies 31 meV per Ru below parallel spins. Relaxing this order promised next to no gain, so its structure is the one to which the parallel start relaxed. The list leaves out the state without moments, which lies at +935.", "By our own fit to the orders' energies, the Ru–Ru pairs at 5.13 Å favour opposed spins, yet this order has 1/3 of them parallel. So a non-collinear order, which this search leaves out, may be lower.", "Without a U, the gap in r²SCAN of a compound with moments on an open d shell can be several times too narrow."]}}